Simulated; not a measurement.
{"formula": "LiScNiPb", "space_group": "F-43m", "property": "Bader charges", "method": {"name": "r²SCAN, with Bader's analysis of the density", "program": "our DFT code", "known_error": "In our tests on over 100 crystals, our DFT code's and VASP's mean charges of an element differed by 0.01 e in the median, and by about 0.3 e at most, in perchlorates, where our DFT code's match a calculation with all the electrons."}, "notes": ["A Bader charge is not an oxidation state: in a salt it's usually smaller, and in an alloy it also counts how the atoms share the space.", "Our own script averages the atoms' charges, and gives any maximum of the density on a bond between two like atoms of a non-metal or metalloid to those atoms.", "The values leave out spin–orbit coupling.", "The remaining notes are on the crystal's structure and ground state.", "Without spin–orbit coupling, the gap in r²SCAN of a compound of Pb, Bi or Po can be far wider than the real one, as it is in PbTe and Bi₂Te₃."], "values": {"mean_charges_e": {"Li": 0.83, "Sc": 1.4, "Ni": -1.05, "Pb": -1.18}, "mean_basin_volumes_Å3": {"Li": 3.3, "Sc": 12.3, "Ni": 19.3, "Pb": 30.1}}, "structure": {"cell": {"a": 6.382}, "sites": [["Li", "4a", 0, 0, 0], ["Sc", "4c", 0.25, 0.25, 0.25], ["Ni", "4b", 0.5, 0.5, 0.5], ["Pb", "4d", 0.75, 0.75, 0.75]], "relaxed_in": "r²SCAN", "starting_structure": "a calculated one from the Open Quantum Materials Database"}, "ground_state": {"method": "r²SCAN", "program": "our DFT code", "energy_above_hull_meV_per_atom": 20, "magnetic_order": "none"}, "run_times": {"this_property": ["Our DFT code, r²SCAN single point with Bader charges (4 atoms, 8×8×8 k-mesh): 10 s on 4 vCPUs (Intel Xeon)."]}}